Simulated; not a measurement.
{"formula": "BaYbSi4N7", "space_group": "P6_3mc", "property": "band gap", "method": {"name": "HSE06, without phonons or spin–orbit coupling", "program": "dft", "known_error": "We have no test on such magnets, and in our tests on 44 magnetic insulators of 3d metals HSE06 missed the measured gap by 0.7 eV on average."}, "notes": ["Spin–orbit coupling, which is left out, splits a partly filled f shell, and may change this gap markedly.", "The remaining notes are on the crystal's structure and ground state.", "r²SCAN binds trivalent Yb too weakly, by about 0.6 eV for each Yb atom beyond its usual error, and divalent YbCl₂ by 0.4, in our tests against measurement. It also puts Yb's filled 4f levels too high, which narrows the gap of a compound of divalent Yb or closes it.", "r²SCAN can choose the wrong magnetic order, or give one to a crystal that really has none."], "structure": {"cell": {"a": 6.024, "c": 9.819}, "sites": [["Ba", "2b", "1/3", "2/3", 0], ["Yb", "2b", "1/3", "2/3", 0.3736], ["Si", "2a", 0, 0, 0.4508], ["Si", "6c", 0.1741, 0.8259, 0.6837], ["N", "2a", 0, 0, 0.2596], ["N", "6c", 0.1536, 0.8464, 0.5104], ["N", "6c", 0.4885, 0.5115, 0.7372]], "relaxed_in": "r²SCAN", "starting_structure": "a calculated one from the Materials Project"}, "values": {"band_gap_eV": 3.58, "gap_type": "direct", "valence_top_at": "M", "conduction_bottom_at": "M", "least_direct_gap_eV": 3.58, "band_gap_with_spin_orbit_eV": null}, "ground_state": {"method": "r²SCAN", "program": "dft", "energy_above_hull_meV_per_atom": 0, "band_gap_eV": 0.42, "band_gap_with_spin_orbit_eV": 0.48, "magnetic_order": "ferromagnetic", "kind_of_order_is_decided_in_this_method": false}, "notes_on_the_results": {"notes": ["Both edges belong to the minority spin.", "HSE06 with spin–orbit coupling isn't set up here for magnets. The change that the coupling makes in r²SCAN would leave a gap of 3.64 eV, but what it does to this partly filled shell there needn't hold in HSE06."]}, "run_times": {"this_property": ["HSE06 single point with band energies (26 atoms, 24 k-points, bands at 3 k-points, spin-polarised): 12 min on 16 vCPUs (AMD EPYC)."]}}